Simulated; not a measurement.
{"formula": "Ba2Sr", "space_group": "I4/mmm", "property": "plasma frequency and Fermi velocity", "method": {"name": "r²SCAN", "program": "The DFT code and BoltzTraP2 26.3.1", "known_error": "In our tests on 28 metals, its plasma frequencies missed the measured ones by 13% in the median and were mostly too high, most of all in the magnets Fe and FeSn, at 1.7 and 2.6 times the measured."}, "notes": ["BoltzTraP2 interpolated the bands from 712 irreducible k-points. The sums over the Fermi surface are at 300 K, without spin–orbit coupling. The plasma frequency is Drude's, unscreened. All electrons are taken to have one mean free path λ, which isn't calculated. Correlations that make electrons heavier are left out.", "These are the figures of the magnetic order that is given, and can change much with that order."], "caution": "The crystal's structure or ground state is in some doubt; see the notes after the results.", "structure": {"cell": {"a": 5.009, "c": 15.309}, "sites": [["Ba", "4e", 0, 0, 0.3381], ["Sr", "2a", 0, 0, 0]], "relaxed_in": "r²SCAN", "starting_structure": "a calculated one from the Alexandria database"}, "values": {"plasma_frequency_eV": 1.91, "rms_fermi_velocity_1e5_m_per_s": 3.47, "resistivity_times_mean_free_path_1e-16_ohm_m2": 50.4, "lowest_plasma_frequency_eV": 1.69, "highest_plasma_frequency_eV": 2.28, "resistivity_times_mean_free_path_along_best_axis_1e-16_ohm_m2": 36.6, "resistivity_times_mean_free_path_along_worst_axis_1e-16_ohm_m2": 62.2}, "ground_state": {"method": "r²SCAN", "program": "dft", "energy_above_hull_meV_per_atom": 1, "magnetic_order": "ferromagnetic"}, "notes_on_the_results": {"notes": ["The plasma frequency is 1.69 eV in the ab plane and 2.28 along c, with a root mean square of 1.91.", "The resistivity times λ is 62.2 × 10⁻¹⁶ Ω m² in the ab plane and 36.6 along c, with a harmonic mean of 50.4.", "The mean plasma frequency is 1.46 eV for the majority spin and 1.23 eV for the minority spin, which add in squares. In these sums the two spins have 0.43 and 0.31 states per eV and atom, with root-mean-square velocities of 3.49 and 3.43 × 10⁵ m/s. With one relaxation time, the current's spin polarisation is 17%, in favour of the majority spin.", "The remaining notes are on the crystal's structure and ground state.", "The crystal's relaxation moved far from the starting structure.", "DFT often gives a metal weak moments that the real one lacks, so this one's may not be real."]}, "run_times": {"this_property": ["r²SCAN single point with band energies (3 atoms, 1,125 k-points, bands at 46 k-points, spin-polarised): 22 s on 4 vCPUs (AMD EPYC).", "r²SCAN single point with band energies, 6 runs (3 atoms, 1,125 k-points, spin-polarised): from 10 s (bands at 108 k-points) to 28 s (bands at 264 k-points) on 16 vCPUs, summing to 97 s.", "BoltzTraP2, band interpolation and Boltzmann transport, 4 runs (3 atoms, 10 bands): from 3 s (46 irreducible k-points) to 6 s (712 irreducible k-points) on 4 vCPUs (AMD EPYC), summing to 15 s.", "Together these used 28 vCPU-minutes."]}}